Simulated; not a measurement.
{"material": "amorphous Al₇₄Hf₁₆Lu₁₀ oxide", "nominal_atomic_percent": {"Al": 28.68, "Hf": 6.2, "Lu": 3.88, "O": 61.24}, "how_its_cells_were_made": "The learned potential PET-MAD-S 1.6 cooled 6 melts of about 99 atoms (starting temperature 3100 to 3400 K) at 69 to 76 K/ps, with its pressure corrected to DFT's, to 45% of their starting temperature, and then to 300 K in a few ps. VASP, in r²SCAN+rVV10 without spin, then relaxed each glass's atoms and volume at 0 K. Springs kept the hot anions from pairing. So fast a quench leaves more disorder than a real glass has, and the composition may really crystallise or unmix.", "cell": "Number 2 of 6. One cell's values scatter about the glass's.", "atoms_in_the_cell": {"Al": 28, "Hf": 6, "Lu": 4, "O": 60}, "structure": {"method": "A learned potential's quench, last relaxed in r²SCAN+rVV10 by our DFT code.", "cubic_cell_side_angstrom": 10.487, "positions_angstrom": {"Al": [[1.96, 5.75, 1.57], [7.33, 1.52, 8.21], [0.74, 6.35, 3.91], [5.74, 8.77, 10.1], [6.03, 4.15, 7.09], [9.08, 3.63, 7.12], [8.45, 0.35, 0.4], [0.95, 2.31, 5.81], [4.26, 2.8, 5.21], [6.8, 5.65, 1.22], [9.58, 0.33, 6.2], [9.96, 2.53, 9.84], [3.27, 8.23, 1.29], [2.14, 3.42, 3.58], [2.12, 0.26, 4.35], [5.33, 10.4, 4.79], [4.34, 5.88, 3.53], [0.69, 9.18, 2.72], [5.89, 10.36, 1.82], [1.5, 9.82, 7.2], [8.23, 10.07, 3.34], [4.61, 10.44, 7.77], [7.24, 9.2, 7.14], [2.87, 8.13, 5.05], [9.43, 7.38, 1.77], [3.02, 8.12, 8.6], [0.53, 9.0, 10.28], [7.2, 6.56, 9.15]], "Hf": [[9.52, 2.23, 3.0], [4.41, 2.97, 1.17], [10.0, 5.8, 9.51], [2.78, 2.48, 8.44], [4.33, 5.61, 9.85], [9.67, 7.09, 6.49]], "Lu": [[7.84, 5.43, 4.19], [5.62, 7.01, 6.55], [2.35, 5.41, 7.03], [1.61, 1.22, 0.89]], "O": [[3.87, 6.69, 7.94], [3.74, 4.24, 4.17], [2.65, 2.57, 2.15], [0.68, 6.39, 7.89], [2.74, 8.64, 6.77], [8.23, 0.84, 2.08], [1.77, 9.25, 1.17], [1.77, 6.59, 5.29], [10.25, 2.5, 1.12], [5.46, 1.6, 5.02], [10.24, 9.17, 6.81], [0.65, 7.23, 2.34], [6.47, 9.81, 3.48], [5.88, 5.53, 2.79], [9.02, 0.54, 4.53], [9.37, 8.98, 2.59], [1.54, 9.15, 8.89], [3.1, 4.4, 8.91], [3.43, 4.88, 1.06], [9.89, 7.7, 0.07], [5.59, 9.59, 6.43], [8.31, 3.63, 3.3], [1.68, 3.41, 6.92], [6.97, 9.85, 0.41], [9.82, 2.11, 6.61], [10.13, 10.43, 0.16], [3.06, 7.28, 10.29], [8.39, 1.63, 9.65], [3.51, 1.91, 10.26], [4.72, 9.18, 1.18], [3.01, 0.65, 7.52], [4.37, 9.21, 9.01], [1.05, 1.93, 9.31], [8.09, 6.45, 2.23], [5.72, 1.05, 8.47], [7.39, 3.09, 7.41], [1.03, 0.51, 5.86], [1.5, 8.94, 4.23], [6.03, 5.48, 8.29], [8.08, 5.58, 10.35], [2.68, 2.02, 4.79], [8.65, 6.73, 8.17], [5.39, 1.49, 1.93], [3.7, 9.86, 4.43], [1.41, 4.96, 3.07], [7.69, 7.92, 6.04], [8.09, 0.21, 7.25], [0.8, 5.34, 0.36], [0.49, 2.94, 4.24], [9.7, 3.9, 8.77], [9.64, 6.76, 4.46], [3.21, 6.94, 2.5], [4.33, 7.09, 4.88], [6.71, 8.29, 8.57], [6.25, 5.19, 5.69], [4.43, 3.41, 6.87], [5.74, 4.33, 0.34], [0.98, 0.5, 2.92], [9.14, 5.02, 6.14], [5.95, 6.98, 0.06]]}}, "density": {"method": "The volume that VASP's r²SCAN+rVV10 gave after the learned potential's quench.", "known_error": "It was 4% from the measured density (root mean square) in 45 oxide glasses and dense films.", "g_per_cm3": 5.02}, "thermal_conductivity": {"method": "Calculated by the harmonic theory of Allen and Feldman, in r²SCAN+rVV10 without spin, by our plane-wave PAW DFT code. That relaxed the cell's atoms again at its volume, to 0.003 eV/Å, and found its force constants by perturbation theory, at 500 eV and Γ. They were interpolated to 4×4×4 wavevectors, with the long-ranged forces of the Born charges. A mode's diffusivity sums its couplings to the others by the heat flux, and we gave that sum's delta function a Gaussian's standard deviation of 1.4 meV, which is four spacings of the lower half of the modes. The modes have Bose–Einstein statistics, and the structure is frozen at every temperature. Anharmonicity, the long free paths of sound waves, any electrons' heat and a film's interfaces are left out.", "known_error": "It usually reads low, and it failed its check on films. For about 55 bulk oxide glasses at room temperature, it gave a median 0.8 of the measured value, and 0.65 to 1.1 for eight in ten. About a quarter of those were measured as diffusivities, which we multiplied by our own heat capacities. For 19 oxide and nitride films the median was 0.8 too, but that range was 0.5 to 1.6, and it predicted the changes between one laboratory's films no better than assuming none. In–Zn and In–Ga–Zn oxides read 0.45 to 0.75, and no oxide of Hf or Zr could be checked. Other temperatures are nearly unchecked, and the cold values can be much lower still, as Si₃N₄'s was at 100 K.", "at_300_k_w_per_m_k": 1.01, "along_x_y_and_z_at_300_k_w_per_m_k": [1.07, 0.944, 1.0], "by_temperature_w_per_m_k": {"100 K": 0.39, "150 K": 0.612, "200 K": 0.784, "250 K": 0.912, "300 K": 1.01, "400 K": 1.13, "500 K": 1.2, "600 K": 1.24}}, "dielectric_response": {"method": "Perturbation theory in r²SCAN+rVV10 by our DFT code, on a shifted 2×2×2 mesh, with the ions' part from the harmonic modes at Γ. One soft mode can dominate that part in a cell.", "known_error": "These weren't themselves checked against measurements. In 356 oxide cells both constants were a median 2% above those of a method in VASP, whose static constant erred by about 25% against measured oxides. That one was 1.6 to 1.8 times too high for five of nine films with much La or Zr, and only 0.4 to 0.6 of the four highest measured constants, those of Nb₂O₅, SrTa₂O₆, LaLuO₃ and a bismuth borate.", "electronic_dielectric_constant": 3.13, "static_dielectric_constant": 9.62, "mean_born_charges_e": {"Al": 2.81, "Hf": 4.5, "Lu": 3.49, "O": -1.99}}, "run_times": ["r²SCAN+rVV10 relaxation, perturbation theory with a field and Allen–Feldman sums in our DFT code (98 atoms): 362 s on 16 vCPUs (AMD EPYC)."]}